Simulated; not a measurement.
{"formula": "HfNiBC", "space_group": "P4/nmm", "property": "relaxed structure and formation energy", "method": {"name": "r²SCAN", "program": "dft", "known_error": "On alloys and other crystals with few anions or none in our tests, it missed measured formation enthalpies by 0.05 eV per atom and volumes by 1.5% on average. Its competing phases and elements may have used any of our builds. Put on one zero, their energies agreed within 0.13 meV per atom in nine of ten, but about one magnetic run in fifty ended in another state."}, "notes": ["A learned potential took the relaxation's first steps, and DFT finished it. No distortion of lower symmetry was looked for, except any that an order of spins or orbitals brings, so the crystal may be unstable against one.", "The values with spin–orbit coupling rest on a further run, with no atom moved. All the others leave it out.", "The hull is built from a list of measured and predicted phases of these elements, in the same method. Most of those were relaxed by a learned potential and then loosely by DFT, which in a few left the potential's cell as it was.", "In our tests the cohesive energies of 22 transition metals missed by 0.4 eV per atom on average, and a compound carries its elements' errors in proportion.", "The states at the Fermi level are averaged over about 0.1 eV.", "Our list of phases has no other structure of this formula, so none was compared."], "values": {"formation_energy_eV_per_atom": -0.684, "energy_above_hull_meV_per_atom": 32, "cohesive_energy_eV_per_atom": 6.89, "band_gap_eV": 0.0, "states_at_fermi_level_per_eV_per_atom": 0.49, "unenhanced_sommerfeld_coefficient_mJ_per_K2_per_mol_of_atoms": 1.16, "density_g_per_cm3": 10.37, "volume_Å3_per_atom": 10.41, "magnetic_order": "none", "formation_energy_with_spin_orbit_eV_per_atom": -0.681, "band_gap_with_spin_orbit_eV": 0.0, "states_at_fermi_level_with_spin_orbit_per_eV_per_atom": 0.49, "dimensions_of_bonding": 3, "is_polar": false, "nearest_neighbours_Å": {"B–C": 1.52, "Ni–B": 2.06, "Hf–C": 2.18}, "neighbours": {"Hf": "5 C (1 at 2.18 and 4 at 2.37 Å), 4 B at 2.72 Å, 4 Ni at 3.05 Å and 8 Hf (4 at 3.33 and 4 at 3.34 Å)", "Ni": "4 B at 2.06 Å, 4 Ni at 2.36 Å and 4 Hf at 3.05 Å [NiB₄ tetrahedron]", "B": "1 C at 1.52 Å and 4 Ni at 2.06 Å", "C": "1 B at 1.52 Å and 5 Hf (1 at 2.18 and 4 at 2.37 Å)"}, "lowest_mixture_of_other_formulas": [{"formula": "Ni2B", "space_group": "I4/mcm", "share_of_atoms": 0.375, "formation_energy_eV_per_atom": -0.288, "structure_is_from": "the Materials Project"}, {"formula": "HfC", "space_group": "Fm-3m", "share_of_atoms": 0.375, "formation_energy_eV_per_atom": -1.086, "structure_is_from": "the Materials Project"}, {"formula": "HfB2", "space_group": "P6/mmm", "share_of_atoms": 0.188, "formation_energy_eV_per_atom": -1.07, "structure_is_from": "the Materials Project"}, {"formula": "C", "share_of_atoms": 0.062}], "energy_above_that_mixture_meV_per_atom": 32}, "structure": {"origin_choice": 2, "cell": {"a": 3.342, "c": 7.454}, "sites": [["Hf", "2c", 0.25, 0.25, 0.3422], ["Ni", "2a", 0.75, 0.25, 0], ["B", "2c", 0.25, 0.25, 0.8388], ["C", "2c", 0.25, 0.25, 0.6346]], "relaxed_in": "r²SCAN", "before_relaxation": {"source": "a calculated one from the Alexandria database", "space_group": "P4/nmm", "origin_choice": 2, "cell": {"a": 3.36, "c": 7.463}, "sites": [["Hf", "2c", 0.25, 0.25, 0.3415], ["Ni", "2a", 0.75, 0.25, 0], ["B", "2c", 0.25, 0.25, 0.838], ["C", "2c", 0.25, 0.25, 0.6337]]}}, "notes_on_the_results": {"notes": ["Through its 5 C, Hf shares edges with 8 Hf, and corners with 4 Hf (Hf–C–Hf 172°). That count leaves out Ni and B.", "The formation energy is relative to hcp Hf, ferromagnetic fcc Ni, α-rhombohedral B and graphite.", "No lower state came from starting with parallel or opposed spins."]}, "run_times": {"relaxation_and_ground_state": ["The learned potential PET-OMat, first guess at the structure, which DFT may not use (8 atoms): 9 s on 4 vCPUs (AMD EPYC).", "r²SCAN single point, 11 runs: from 9 s (8 atoms, 384 k-points, light settings) to 34 s (16 atoms, 256 k-points, spin-polarised, light settings) on 4 vCPUs (AMD EPYC), summing to 3.2 min.", "r²SCAN single point, 2 runs (16 atoms, spin-polarised, light settings): 13 s (243 k-points) and 17 s (256 k-points) on 16 vCPUs (AMD EPYC).", "r²SCAN relaxation (8 atoms, 432 k-points, 6 steps): 17 s on 4 vCPUs (AMD EPYC).", "r²SCAN single point with band energies (8 atoms, 576 k-points, bands at 228 k-points): 21 s on 4 vCPUs (AMD EPYC).", "r²SCAN single point with density of states (8 atoms, 216 k-points, 1,728-point k-mesh for the density of states): 19 s on 4 vCPUs (AMD EPYC).", "r²SCAN+SOC single point with density of states (8 atoms, 216 k-points, 1,728-point k-mesh for the density of states): 15 s on 16 vCPUs (AMD EPYC).", "Together these used 29 vCPU-minutes."]}}